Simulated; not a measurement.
{"material": "amorphous Ti₀.₉Zr₀.₁O₂ on GaP", "family": "amorphous insulators on silicon, germanium and other cubic channels", "design": {"channel": "GaP", "host": "Ti", "guest": "Zr", "share": 0.1, "nitrogen": 0}, "what": "one cell of amorphous Ti₀.₉Zr₀.₁O₂", "formula": "Ti31Zr3O68", "method": "Quenched from the melt with the learned potential PET-MAD, which also gave the vibrations, and relaxed with its cell in r²SCAN (our DFT code). The gap with vibrations is from one snapshot, so its difference from the gap at rest is noisy. A gap is at Γ. It passes over one filled level for every 20 anions, and up to as many empty ones that are spread over fewer than ten atoms. The number of empty levels that are passed over is 0 in r²SCAN, 0 in HSE06, and in dielectric-dependent PBE0 0 at rest and 1 in the snapshot. So those four gaps may not all end on the same level. With no empty level passed over in each, and the same filled ones, the gaps would be 3.16, 4.35, 4.75 and 4.37 eV. Our DFT code is version 0.2.0, and VASP is version 6.6.1, in our patched build r10. PET-MAD gives forces in two ways, as the gradient of its energy and by a quicker direct prediction, which needn't agree with it. This cell was quenched with the gradient, and the glasses in the method's own check against measurements with the direct forces. The optical permittivity is from r²SCAN in VASP.", "check_against_measurements": {"summary": "This method failed its check, against internal photoemission from one group on 12 channels and photoemission from seven groups on silicon. Between channels, a change in the insulator's conduction edge over the channel's valence edge was 0.68 eV off (root mean square), where 0.5 was allowed and predicting no change gives 0.70. A change of insulator was 0.69 eV off for electrons, against 0.64, and 0.87 for holes, against 0.92. Without silica, both were about twice as far off as predicting no change. Against internal photoemission, the conduction edges of insulators other than silica lay 0.5 eV too low on silicon, on average, and 0.5 eV too high on germanium. Barriers for holes were 0.7 eV too high on average, and Al₂O₃'s and HfO₂'s on silicon 0.9 to 2.3 eV too high. Nine of the alloy channels weren't compared, SiGe among them. The channel's gap, which the barrier for electrons subtracts, is unchecked, as are the density, the permittivity and the bonds.", "properties": {}}, "caveats": ["By our own rule, a cell is partly crystallised if its cations' strongest Bragg peak is over half a perfect crystal's. Glassy ones have 0.15 to 0.4 of it, and some lie between.", "The hybrid's gaps of these glasses can miss those of real films by about 2 eV either way. Silica's is 9.9 eV against a measured 8.9 (Afanas'ev and Stesmans, 2000)."], "quench_ps": 14.4, "partly_crystallised": false, "density_g_cm3": 3.606, "optical_permittivity_zz": 4.727, "gap_ev": {"r2scan": 3.163, "hse06": 4.353, "dielectric_dependent_pbe0": 4.755, "dielectric_dependent_pbe0_with_vibrations": 4.604}, "cations": {"Ti": {"anions_around": 5.581, "median_bond_angstrom": 1.936}, "Zr": {"anions_around": 6.333, "median_bond_angstrom": 2.117}}, "largest_force_left_ev_angstrom": 0.028, "structure_from_learned_potential": {"lattice_angstrom": [[10.966, 0.0, 0.0], [0.0, 10.966, 0.0], [0.0, 0.0, 10.966]], "sites_fractional": [["Ti", 0.1299, 0.9114, 0.5252], ["O", 0.1864, 0.8895, 0.8202], ["Ti", 0.7674, 0.2671, 0.1348], ["O", 0.3458, 0.6288, 0.5623], ["Ti", 0.7229, 0.0541, 0.7689], ["O", 0.0908, 0.2063, 0.7207], ["O", 0.291, 0.9151, 0.5877], ["Ti", 0.2292, 0.6111, 0.7003], ["O", 0.409, 0.5689, 0.9821], ["O", 0.2066, 0.7139, 0.1507], ["O", 0.8542, 0.6614, 0.7252], ["Ti", 0.3579, 0.407, 0.9491], ["O", 0.9089, 0.7523, 0.9449], ["O", 0.1316, 0.2685, 0.1538], ["O", 0.5782, 0.2446, 0.5997], ["Ti", 0.838, 0.4806, 0.3481], ["Ti", 0.3449, 0.9105, 0.7734], ["Ti", 0.9565, 0.668, 0.5919], ["Ti", 0.1914, 0.3449, 0.7299], ["Ti", 0.4791, 0.7057, 0.9075], ["O", 0.8269, 0.1888, 0.7421], ["O", 0.9355, 0.5246, 0.4968], ["O", 0.1639, 0.5758, 0.3969], ["O", 0.431, 0.4759, 0.2475], ["O", 0.8606, 0.7684, 0.507], ["O", 0.0732, 0.2605, 0.4702], ["O", 0.3175, 0.2854, 0.6374], ["O", 0.0351, 0.5444, 0.0215], ["O", 0.4189, 0.8686, 0.9261], ["Ti", 0.8498, 0.7951, 0.2952], ["O", 0.5143, 0.8321, 0.4909], ["Zr", 0.8378, 0.3462, 0.8594], ["Ti", 0.7654, 0.8405, 0.9882], ["Ti", 0.2168, 0.0857, 0.0998], ["O", 0.0154, 0.8188, 0.3029], ["O", 0.3083, 0.0726, 0.7843], ["O", 0.8253, 0.8423, 0.1434], ["Ti", 0.331, 0.5488, 0.4099], ["Ti", 0.9585, 0.6138, 0.8862], ["O", 0.3405, 0.7159, 0.7739], ["Ti", 0.1581, 0.858, 0.2301], ["O", 0.428, 0.0861, 0.0539], ["O", 0.5833, 0.1, 0.8438], ["Ti", 0.3429, 0.6273, 0.1509], ["O", 0.0949, 0.0316, 0.2043], ["O", 0.832, 0.2458, 0.5083], ["O", 0.8607, 0.1739, 0.2339], ["O", 0.4704, 0.9716, 0.2663], ["Ti", 0.6974, 0.8413, 0.5246], ["Ti", 0.4862, 0.7138, 0.6381], ["O", 0.254, 0.3784, 0.3685], ["O", 0.7286, 0.9727, 0.622], ["O", 0.8228, 0.6268, 0.2873], ["O", 0.2837, 0.4869, 0.7918], ["O", 0.7177, 0.3977, 0.231], ["Ti", 0.0886, 0.4384, 0.4433], ["O", 0.6221, 0.1752, 0.14], ["O", 0.0498, 0.9897, 0.659], ["O", 0.2123, 0.3197, 0.9137], ["Ti", 0.5403, 0.2054, 0.966], ["Ti", 0.3956, 0.9388, 0.4402], ["O", 0.7222, 0.8797, 0.3684], ["O", 0.3089, 0.1673, 0.2399], ["O", 0.6539, 0.6881, 0.6091], ["O", 0.6952, 0.4481, 0.4498], ["O", 0.6222, 0.9196, 0.0546], ["O", 0.1437, 0.459, 0.6115], ["O", 0.6562, 0.7211, 0.9083], ["Ti", 0.4324, 0.2601, 0.5245], ["O", 0.3728, 0.6742, 0.3151], ["Ti", 0.146, 0.0491, 0.8069], ["Ti", 0.7036, 0.6001, 0.7749], ["O", 0.272, 0.9311, 0.1139], ["Ti", 0.4679, 0.9076, 0.0878], ["O", 0.0749, 0.6434, 0.7569], ["Ti", 0.4747, 0.1308, 0.2216], ["O", 0.4171, 0.3106, 0.0848], ["O", 0.5206, 0.2536, 0.3427], ["O", 0.9766, 0.3951, 0.3074], ["Ti", 0.5597, 0.4102, 0.3323], ["O", 0.4628, 0.4325, 0.4746], ["O", 0.7987, 0.9655, 0.882], ["Ti", 0.7147, 0.3337, 0.5756], ["O", 0.2414, 0.4659, 0.1005], ["O", 0.9135, 0.3176, 0.036], ["O", 0.5071, 0.8527, 0.7195], ["O", 0.012, 0.4039, 0.8403], ["O", 0.4106, 0.0959, 0.4766], ["O", 0.7364, 0.4301, 0.7115], ["O", 0.2384, 0.8996, 0.3718], ["Ti", 0.2899, 0.3421, 0.2068], ["O", 0.4664, 0.7367, 0.1001], ["O", 0.8014, 0.5273, 0.903], ["Ti", 0.0747, 0.3877, 0.0115], ["O", 0.4733, 0.3227, 0.8676], ["O", 0.6988, 0.2818, 0.9668], ["O", 0.0244, 0.041, 0.439], ["Zr", 0.0261, 0.1822, 0.2982], ["O", 0.0999, 0.7553, 0.5576], ["O", 0.5317, 0.5971, 0.7704], ["Zr", 0.9759, 0.1503, 0.5848], ["O", 0.1213, 0.0923, 0.9643]]}, "structure_after_r2scan": {"lattice_angstrom": [[10.737, 0.323, 0.331], [0.323, 11.038, 0.077], [0.331, 0.077, 11.076]], "sites_fractional": [["Ti", 0.1301, 0.9093, 0.5528], ["O", 0.1878, 0.9059, 0.8361], ["Ti", 0.7614, 0.2551, 0.1365], ["O", 0.3544, 0.6395, 0.5628], ["Ti", 0.7189, 0.0536, 0.7675], ["O", 0.0877, 0.2139, 0.7263], ["O", 0.2908, 0.9241, 0.5949], ["Ti", 0.2307, 0.6274, 0.716], ["O", 0.4117, 0.5688, 0.9683], ["O", 0.2228, 0.7226, 0.1657], ["O", 0.8944, 0.6308, 0.7161], ["Ti", 0.3526, 0.4169, 0.9236], ["O", 0.8942, 0.7241, 0.9499], ["O", 0.1301, 0.2739, 0.156], ["O", 0.571, 0.2571, 0.6065], ["Ti", 0.8239, 0.4899, 0.3369], ["Ti", 0.3514, 0.9161, 0.7819], ["Ti", 0.9788, 0.6561, 0.5672], ["Ti", 0.1777, 0.3606, 0.7229], ["Ti", 0.4868, 0.7053, 0.9023], ["O", 0.8216, 0.1847, 0.7417], ["O", 0.9099, 0.5205, 0.4825], ["O", 0.1265, 0.6016, 0.4338], ["O", 0.4488, 0.4286, 0.2019], ["O", 0.8841, 0.7765, 0.508], ["O", 0.0721, 0.2725, 0.4793], ["O", 0.3004, 0.2806, 0.6196], ["O", 0.0043, 0.506, 0.0407], ["O", 0.4245, 0.8684, 0.9263], ["Ti", 0.8516, 0.8049, 0.272], ["O", 0.524, 0.8223, 0.4851], ["Zr", 0.8173, 0.3423, 0.8547], ["Ti", 0.7674, 0.8408, 0.9772], ["Ti", 0.2427, 0.1075, 0.1024], ["O", 0.0131, 0.8379, 0.2863], ["O", 0.3143, 0.0796, 0.7847], ["O", 0.8322, 0.8627, 0.127], ["Ti", 0.3029, 0.5575, 0.4312], ["Ti", 0.9612, 0.585, 0.8952], ["O", 0.3501, 0.7229, 0.7736], ["Ti", 0.1685, 0.8738, 0.239], ["O", 0.4313, 0.0755, 0.0747], ["O", 0.5759, 0.0964, 0.8539], ["Ti", 0.3499, 0.6172, 0.1421], ["O", 0.1234, 0.0536, 0.2286], ["O", 0.8309, 0.2479, 0.504], ["O", 0.8594, 0.1674, 0.237], ["O", 0.4601, 0.947, 0.2711], ["Ti", 0.7128, 0.8462, 0.5253], ["Ti", 0.4953, 0.7155, 0.6347], ["O", 0.227, 0.4162, 0.3446], ["O", 0.7276, 0.9775, 0.6199], ["O", 0.8199, 0.638, 0.2767], ["O", 0.3056, 0.479, 0.7624], ["O", 0.7212, 0.3959, 0.2238], ["Ti", 0.0687, 0.4373, 0.4333], ["O", 0.6072, 0.1748, 0.1482], ["O", 0.0492, 0.9992, 0.6776], ["O", 0.1993, 0.3401, 0.8958], ["Ti", 0.5286, 0.2027, 0.9778], ["Ti", 0.3983, 0.927, 0.4408], ["O", 0.7333, 0.8905, 0.3685], ["O", 0.3271, 0.1872, 0.2561], ["O", 0.6766, 0.6958, 0.6075], ["O", 0.6753, 0.4576, 0.4394], ["O", 0.62, 0.9128, 0.0531], ["O", 0.122, 0.483, 0.621], ["O", 0.6611, 0.7314, 0.8875], ["Ti", 0.4347, 0.2531, 0.5209], ["O", 0.3839, 0.6266, 0.3111], ["Ti", 0.1493, 0.0669, 0.8203], ["Ti", 0.7205, 0.6045, 0.7644], ["O", 0.2707, 0.9373, 0.1084], ["Ti", 0.4624, 0.8985, 0.0939], ["O", 0.1147, 0.6311, 0.8358], ["Ti", 0.4808, 0.116, 0.2589], ["O", 0.3599, 0.2769, 0.0431], ["O", 0.5514, 0.2431, 0.3581], ["O", 0.9704, 0.3917, 0.3044], ["Ti", 0.553, 0.4005, 0.3214], ["O", 0.4299, 0.4185, 0.4553], ["O", 0.8066, 0.959, 0.8673], ["Ti", 0.7068, 0.3448, 0.5654], ["O", 0.2469, 0.4823, 0.0906], ["O", 0.9035, 0.2837, 0.0219], ["O", 0.5106, 0.8572, 0.7073], ["O", 0.9919, 0.4047, 0.8363], ["O", 0.429, 0.0866, 0.4544], ["O", 0.7429, 0.43, 0.6982], ["O", 0.2372, 0.8805, 0.3888], ["Ti", 0.2852, 0.356, 0.1903], ["O", 0.4748, 0.7248, 0.0915], ["O", 0.7804, 0.5196, 0.8991], ["Ti", 0.0572, 0.3561, 0.009], ["O", 0.4907, 0.3333, 0.871], ["O", 0.6887, 0.2733, 0.9752], ["O", 0.0294, 0.0469, 0.4572], ["Zr", 0.0174, 0.1845, 0.3136], ["O", 0.1131, 0.7521, 0.6127], ["O", 0.5457, 0.5992, 0.7616], ["Zr", 0.9749, 0.1578, 0.5991], ["O", 0.1381, 0.1181, 0.9773]]}, "run_times": ["r²SCAN and HSE06 on the channel's crystal in our DFT code (8 atoms): 15 s on 16 vCPUs (AMD EPYC).", "melt and quench of the insulator on the channel with PET-MAD, 10 runs (220 atoms): 668 to 1,738 s each on 16 vCPUs (AMD EPYC, Intel Xeon).", "r²SCAN relaxation of the stack in our DFT code, 10 runs (220 atoms): 208 to 366 s each on 16 vCPUs (Intel Xeon).", "melt, quench and vibrations of the glass with PET-MAD, on its energy's gradient, 6 runs (102 atoms): 3,658 to 3,861 s each on 4 vCPUs (AMD EPYC).", "r²SCAN relaxation of the glass in our DFT code, 6 runs (102 atoms): 208 to 464 s each on 16 vCPUs (AMD EPYC, Intel Xeon).", "levels of the glass in our DFT code, once with HSE06 and twice with dielectric-dependent PBE0, 6 runs (102 atoms): 257 to 1,268 s each on 16 vCPUs (AMD EPYC, Intel Xeon)."]}